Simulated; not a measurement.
{"formula": "Ca2CrHfO6", "space_group": "P2_1/c", "property": "electric field gradients and quadrupole couplings", "method": {"name": "r²SCAN+U (U = 1 eV on Cr)", "program": "dft", "known_error": "In our tests on 74 crystals, none a known magnet or with a U, 83 quadrupole couplings lay typically 10% from the measured ones, but small ones can be far off, and in four salts with nearly degenerate d orbitals Fe's Mössbauer splittings were mostly 1.6 to 3 times too large."}, "notes": ["The gradients are for atoms at rest. Vzz is the tensor's principal value of largest size. A coupling is the size of eQVzz/h, for the isotope's tabulated quadrupole moment Q (Stone, IAEA, INDC(NDS)-0833, 2021). A site's number counts its element's sites in the structure's order.", "Spin–orbit coupling is left out, which can move the gradients at and beside Hf. In our tests it moved some heavy elements' by next to nothing, and Bi's in Bi₂Se₃ by over half.", "The gradients are those of the magnetic state, whose order, uneven filling of the orbitals or slight distortion can give a site a gradient or an asymmetry that the structure's symmetry forbids. Where it makes a site's atoms differ, the largest is given. An NQR line leaves out the hyperfine field of that order, which would split it.", "The remaining notes are on the crystal's structure and ground state.", "r²SCAN+U can choose the wrong magnetic order, or give one to a crystal that really has none."], "caution": "Some of these results are doubtful; see the notes after them.", "values": {"sites": {"Ca": {"Vzz_1e21_V_per_m2": -2.05, "asymmetry": 0.36, "isotope": "43Ca", "quadrupole_coupling_size_MHz": 2.02, "highest_NQR_line_MHz": 0.428}, "Cr": {"Vzz_1e21_V_per_m2": -8.82, "asymmetry": 0.09, "isotope": "53Cr", "quadrupole_coupling_size_MHz": 32.0, "highest_NQR_line_MHz": 16.0}, "Hf": {"Vzz_1e21_V_per_m2": -10.9, "asymmetry": 0.61, "isotope": "177Hf", "quadrupole_coupling_size_MHz": 888, "highest_NQR_line_MHz": 183}, "O1": {"Vzz_1e21_V_per_m2": 3.79, "asymmetry": 0.68, "Vzz_axis": "towards a neighbouring Cr", "isotope": "17O", "quadrupole_coupling_size_MHz": 2.34, "highest_NQR_line_MHz": 0.654}, "O2": {"Vzz_1e21_V_per_m2": -4.05, "asymmetry": 0.84, "Vzz_axis": "at 89° to its shortest bond (to Cr)", "isotope": "17O", "quadrupole_coupling_size_MHz": 2.5, "highest_NQR_line_MHz": 0.68}, "O3": {"Vzz_1e21_V_per_m2": 3.65, "asymmetry": 0.84, "Vzz_axis": "towards a neighbouring Cr", "isotope": "17O", "quadrupole_coupling_size_MHz": 2.26, "highest_NQR_line_MHz": 0.613}}}, "structure": {"cell": {"a": 5.425, "b": 5.566, "c": 9.377, "beta": 125}, "sites": [["Ca", "4e", 0.237, 0.0467, 0.7489], ["Cr", "2a", 0, 0, 0], ["Hf", "2d", 0.5, 0, 0.5], ["O", "4e", 0.1528, 0.2133, 0.4521], ["O", "4e", 0.2375, 0.6982, 0.4563], ["O", "4e", 0.3243, 0.0249, 0.2382]], "relaxed_in": "r²SCAN+U (U = 1 eV on Cr)", "starting_structure": "a calculated one from the Alexandria database"}, "ground_state": {"method": "r²SCAN+U", "program": "dft", "energy_above_hull_meV_per_atom": 42, "magnetic_order": "ferromagnetic"}, "notes_on_the_results": {"notes": ["By Löwdin's projections, O1's p orbital along the axis of Vzz holds 1.61 electrons, and the two across it 1.71 each on average; O2's p orbital along the axis of Vzz holds 1.73 electrons, and the two across it 1.63 each on average; O3's p orbital along the axis of Vzz holds 1.60 electrons, and the two across it 1.69 each on average. These counts move charge from anions to cations, so they compare only between sites with like neighbours, and to about 0.03 electron. In our tests an imbalance of under 0.2 electron followed the gradient poorly.", "Where the asymmetry is near 1, Vzz's sign and axis say little.", "The remaining notes are on the crystal's structure and ground state.", "The electrons with a U may settle in several states, and this is the lowest that a search found in this cell.", "In our tests on oxides of tetravalent or pentavalent Cr, so narrow a gap in r²SCAN with a U was typically a quarter of HSE06's. So it may be several times too narrow, though the only one that we could set against measurement was too wide."]}, "run_times": {"this_property": ["r²SCAN+U single point with electric field gradients (20 atoms, 192 k-points, spin-polarised): 47 s on 16 vCPUs (AMD EPYC).", "r²SCAN+U single point (20 atoms, 192 k-points, spin-polarised): 56 s on 16 vCPUs (AMD EPYC).", "Together these used 27 vCPU-minutes."]}}